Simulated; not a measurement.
{"subject": "A step of wet etching: the Ge–Si bond of GeHF₂–SiH₃, attacked in water by H₂O₂, as an oxidant, with 3 further water molecules", "context": "The cluster is a free molecule that stands for one site of SiGe, with no lattice to hold it. The etchant is met in peroxide baths. Clusters and etchants are crossed systematically, so this needn't be a workable etch, and one step's rate isn't a film's etch rate.", "cluster_smiles": "[F][GeH:1]([F])[SiH3:2]", "etchant_smiles": "[OH:3][OH:4]", "numbered_atoms": "1 is the centre, 2 leaves it, and 3 or an atom like it attacks, and parts from 4. Protons on N, O, S and halogens are free to move, so the names are of the starting forms.", "total_charge": 0, "method": {"search": "A learned potential (OrbMol-v2), with a correction for the solvent that we fitted to DFT, searched at random for the complexes, intermediates and saddles, with protons passing directly or by way of the other molecules. It kept only paths on which the named etchant breaks the named bond, though a water may bind the centre too, and which leave the cluster's other bonds whole. So an attack by another of the molecules, on another bond or on a capping group may be faster. Most of that search ran on a quicker network that we taught to copy the potential, which then refined the lowest. A further search sought only a 1,2-shift, in which the oxidant's O binds one end of the bond, and the other end moves on to it as the oxidant splits. All structures are closed shells, so no path by way of radicals, or of the solid's own electrons and holes, was searched.", "structures_and_vibrations": "B3LYP-D4 in PySCF, in a C-PCM continuum of water with SMD's radii (but at least 2 Å for metals), then converged the lowest candidates, followed each saddle downhill to both its ends by relaxations in short steps, and gave the vibrations, by differences of its forces. Its basis is def2-SVP on H to F, and def2-TZVP on heavier atoms without the main groups' f functions, with diffuse functions on N, chalcogens and halogens. Every structure, vibration and energy here is from DFT or beyond. ", "energies": "Final energies are single points by PySCF, in the def2-TZVPD basis with density fitting, in SMD's continuum of water at 25 °C, with SMD18's radii for Br and I and at least 2 Å for each metal. Elements past Kr have def2's scalar-relativistic core potentials, and there is no other relativity, no spin–orbit coupling and no counterpoise correction. The second continuum is C-PCM, with 1.2 times the van der Waals radii (1.32 Å for H, and at least 2.4 Å for metals) and no surface tensions. The values in a vacuum are on the same structures. There most ions with two or more negative charges don't bind their last electrons, which only the basis holds in. CCSD(T) is a composite estimate of its basis limit in a vacuum, with ωB97M-V's solvation energy added: Hartree–Fock in quadruple zeta, MP2's correlation extrapolated from triple and quadruple zeta (both by PySCF), and Psi4's DLPNO-CCSD(T) less its local MP2 in triple zeta, with its normal cut-offs, but for a tight one on pairs and looser ones on triples. The bases are jun-cc-pV(n+d)Z for H, B to F and Al to Cl, cc-pwCVnZ for the d block, and aug-cc-pwCVnZ less its highest diffuse shell for the heavier p block, with core potentials from Cu on. The d block's outer cores and the heavier p block's d shells are correlated, and other cores are frozen. On 14 small reactions of ours, the local approximation was 0.014 eV (0.6% of their mean size) from canonical CCSD(T) on average, and at most 0.04 eV (3%), and bound every complex a little too weakly.", "charges_and_bond_orders": "Charges, Wiberg's bond orders (both in intrinsic atomic orbitals) and frontier levels are ωB97M-V's in SMD. Atoms are numbered by their lines in that point's own structure, and angles are in degrees.", "free_energies": "A free energy adds to each method's energy the zero-point and thermal terms of a rigid rotor and harmonic oscillator, with Grimme's free-rotor entropy for soft modes, at 1 mol/L. Each state is the lowest arrangement that was found for it, with no symmetry number or entropy of conformers, so values are for one bond. Changes of conformer and of hydrogen bonds, the moves of protons away from an intermediate's centre or within the reactants' and products' complexes, and a metal's uptake of water are all taken to be fast.", "barriers_and_rates": "The barrier is the largest rise in free energy along the path, from the separate reactants, their complex, or any intermediate that is reached before that rise's top. B3LYP-D4, with estimated thermal terms, judges which minima off the path are so reached. But where such a minimum seemed deep enough to raise the barrier, and its way in lay within about 30 kJ/mol of that top, ωB97M-V at 25 °C settles it for all methods. Every method's barrier is along the path that is lowest by ωB97M-V, which needn't be its own lowest. Rates are Eyring's, with no tunnelling or recrossing. The continuum is that of pure water at 25 °C at every temperature, which is a rough stand-in for a hot or concentrated bath, and its own entropy is counted in the energy. Bringing molecules together costs a gas's entropy here, so a barrier from the separate reactants probably grows too fast with temperature, by roughly 15 kJ/mol in 100 K, and these rates give no reliable activation energy."}, "known_errors": "These calculations missed their check against measurements, in every method. On 31 measured rates of molecules in water, ωB97M-V's barriers are 13 kJ/mol (17%) off on average, which is over a hundredfold in rate. It orders 49 of 53 clearly different pairs of molecules' rates rightly, but its differences are about as far off as the measured ones are large. Against 19 etch rates of Si, Ge and their compounds, each taken as one site's barrier, it's 27 kJ/mol (30%) off, and orders only 16 of 21 clear pairs rightly, so it doesn't predict selectivities. Its 22 activation energies are 30 kJ/mol (51%) too low on average. No molecule tested an oxidation, fluoride's attack on Si, or any bond of Si or Ge but Si–O, and nothing tested HfO₂, ZrO₂, a low-k film or any III–V compound but AlN. For bonds of Ge, ωB97M-V rightly makes SiGe slower than Si in TMAH, but with a barrier 40 kJ/mol (46%) too high. That of Ge in H₂O₂ is 57 (83%) too high, which wrongly makes it slower than Si there, though it really etches far faster. In our oxidations by peroxides, ωB97M-V is on average 14 kJ/mol (about 12% of the barrier) above CCSD(T) at 100 highest saddles whose O–O is over 1.7 Å, by up to 49, but on average level with it at 292 shorter ones. So a barrier with a long O–O is probably too high, and its choice between two mechanisms with unlike O–O lengths is unreliable. The products' complex is the lowest oxidised form that was found, which may lie further steps beyond the last saddle. In our own tests, three new searches in place of the one, with an earlier and less thorough way of following them up, moved 102 barriers by 4 kJ/mol (6%) on average, 13 of them by over 10, and by at most 26. Converging and vibrating the structures again in a triple-zeta basis on every atom moved 21 smaller cases' barriers by 1.2 kJ/mol (1.4%) on average, and by at most 4. The forces leave out the grid's response. Adding it, on a finer grid, moved 34 structures' free energies by 0.3 kJ/mol on average (0.4% of a typical barrier), and by at most 3.", "separate_reactants": {"about": "The zero of every level is the cluster alone at 1 mol/L, and the etchant together with its waters at 1 mol/L, each in the continuum.", "cluster": {"centre": "Ge2", "centre's_charge": 1.15, "centre's_neighbours": [{"atoms": "Ge2–Si4", "group": "SiH₃, which leaves", "length_ang": 2.399, "bond_order": 0.94, "charge": 0.45}, {"atoms": "Ge2–F1", "group": "F", "length_ang": 1.792, "bond_order": 0.61, "charge": -0.59, "hydrogen_bonds_accepted": 0, "angle_from_the_leaving_atom": 108}, {"atoms": "Ge2–F3", "group": "F", "length_ang": 1.792, "bond_order": 0.61, "charge": -0.59, "hydrogen_bonds_accepted": 0, "angle_from_the_leaving_atom": 108}, {"atoms": "Ge2–H5", "group": "H", "length_ang": 1.532, "bond_order": 0.91, "charge": -0.08, "angle_from_the_leaving_atom": 128}], "highest_filled_eV": -10.631, "lowest_empty_eV": 1.048}, "etchant_with_its_waters": {"molecules": "H₂O₂ + 3 H₂O", "highest_filled_eV": -10.452}}, "mechanism": "oxidation in several steps", "lowest_path_found": [{"point": "the reactants' complex", "molecules": "GeSiH₄F₂ + H₂O₂ + 3 H₂O", "free_energy_at_25_C_kJ_per_mol": {"ωB97M-V": 20.4, "PBE0-D3(BJ)": 22.6, "r²SCAN-D4": 17.3, "LC-ωPBE-D3(BJ)": 25.4, "ωB97M-V in C-PCM": 16.9}, "energy_without_thermal_terms_by_ωB97M-V_kJ_per_mol": -35.5, "centre": "Ge2", "centre's_charge": 1.1, "centre's_neighbours": [{"atoms": "Ge2–Si4", "group": "SiH₃, which leaves", "length_ang": 2.391, "bond_order": 0.94, "charge": 0.46}, {"atoms": "Ge2–F1", "group": "F", "length_ang": 1.818, "bond_order": 0.57, "charge": -0.62, "hydrogen_bonds_accepted": 0, "angle_from_the_leaving_atom": 105}, {"atoms": "Ge2–F3", "group": "F", "length_ang": 1.809, "bond_order": 0.58, "charge": -0.57, "hydrogen_bonds_accepted": 1, "angle_from_the_leaving_atom": 110}, {"atoms": "Ge2–H10", "group": "H", "length_ang": 1.527, "bond_order": 0.91, "charge": -0.08, "angle_from_the_leaving_atom": 132}]}, {"point": "saddle 1", "what": "Between the two ends of its descents, Si4–O5 forms and H14 moves from O5 to O7.", "unstable_mode_per_cm": "502i", "that_mode_mostly_changes": ["O7–H14", "O5–H14"], "free_energy_at_25_C_kJ_per_mol": {"ωB97M-V": 44.8, "PBE0-D3(BJ)": 40.7, "r²SCAN-D4": 33.8, "LC-ωPBE-D3(BJ)": 50.5, "ωB97M-V in C-PCM": 42.5}, "energy_without_thermal_terms_by_ωB97M-V_kJ_per_mol": -2.6, "note": "By ωB97M-V, with the thermal terms, it lies under a neighbouring minimum, and so is no barrier from that side.", "centre": "Ge2", "centre's_charge": 0.92, "centre's_neighbours": [{"atoms": "Ge2–Si4", "group": "SiH₃(O), which leaves", "length_ang": 2.583, "bond_order": 0.67, "charge": 0.68}, {"atoms": "Ge2–F1", "group": "F", "length_ang": 1.833, "bond_order": 0.58, "charge": -0.62, "hydrogen_bonds_accepted": 0, "angle_from_the_leaving_atom": 111}, {"atoms": "Ge2–F3", "group": "F", "length_ang": 1.859, "bond_order": 0.54, "charge": -0.6, "hydrogen_bonds_accepted": 1, "angle_from_the_leaving_atom": 108}, {"atoms": "Ge2–H10", "group": "H", "length_ang": 1.567, "bond_order": 0.9, "charge": -0.13, "angle_from_the_leaving_atom": 139}], "other_changing_bonds": [{"atoms": "Si4–O5", "length_ang": 1.925, "bond_order": 0.35}, {"atoms": "O5–H14", "length_ang": 1.203, "bond_order": 0.42}, {"atoms": "O7–H14", "length_ang": 1.213, "bond_order": 0.41}]}, {"point": "intermediate 1", "what": "an intermediate with the bond whole", "molecules": "GeSiH₅O₂F₂⁻ + H₃O⁺ + 2 H₂O", "free_energy_at_25_C_kJ_per_mol": {"ωB97M-V": 47.3, "PBE0-D3(BJ)": 45.8, "r²SCAN-D4": 38.2, "LC-ωPBE-D3(BJ)": 59.1, "ωB97M-V in C-PCM": 49.4}, "energy_without_thermal_terms_by_ωB97M-V_kJ_per_mol": -4.1, "centre": "Ge2", "centre's_charge": 0.81, "centre's_neighbours": [{"atoms": "Ge2–Si4", "group": "SiH₃(O), which leaves", "length_ang": 2.74, "bond_order": 0.51, "charge": 0.78}, {"atoms": "Ge2–F1", "group": "F", "length_ang": 1.853, "bond_order": 0.57, "charge": -0.64, "hydrogen_bonds_accepted": 0, "angle_from_the_leaving_atom": 111}, {"atoms": "Ge2–F3", "group": "F", "length_ang": 1.884, "bond_order": 0.53, "charge": -0.61, "hydrogen_bonds_accepted": 1, "angle_from_the_leaving_atom": 105}, {"atoms": "Ge2–H10", "group": "H", "length_ang": 1.585, "bond_order": 0.9, "charge": -0.15, "angle_from_the_leaving_atom": 144}]}, {"point": "saddle 2", "what": "Between the two ends of its descents, Ge2–Si4 breaks and H18 moves from O7 to O8.", "unstable_mode_per_cm": "323i", "that_mode_mostly_changes": ["O8–H18", "O7–H18"], "free_energy_at_25_C_kJ_per_mol": {"ωB97M-V": 44.5, "PBE0-D3(BJ)": 42.8, "r²SCAN-D4": 34.8, "LC-ωPBE-D3(BJ)": 56.6, "ωB97M-V in C-PCM": 46.9}, "energy_without_thermal_terms_by_ωB97M-V_kJ_per_mol": -3.8, "note": "By ωB97M-V, with the thermal terms, it lies under a neighbouring minimum, and so is no barrier from that side.", "centre": "Ge2", "centre's_charge": 0.8, "centre's_neighbours": [{"atoms": "Ge2–Si4", "group": "SiH₃(O), which leaves", "length_ang": 2.769, "bond_order": 0.49, "charge": 0.79}, {"atoms": "Ge2–F1", "group": "F", "length_ang": 1.855, "bond_order": 0.57, "charge": -0.64, "hydrogen_bonds_accepted": 0, "angle_from_the_leaving_atom": 111}, {"atoms": "Ge2–F3", "group": "F", "length_ang": 1.889, "bond_order": 0.52, "charge": -0.61, "hydrogen_bonds_accepted": 1, "angle_from_the_leaving_atom": 105}, {"atoms": "Ge2–H10", "group": "H", "length_ang": 1.588, "bond_order": 0.9, "charge": -0.16, "angle_from_the_leaving_atom": 145}], "other_changing_bonds": [{"atoms": "O7–H18", "length_ang": 1.163, "bond_order": 0.46}, {"atoms": "O8–H18", "length_ang": 1.259, "bond_order": 0.37}]}, {"point": "intermediate 2", "what": "an intermediate with the bond broken and nothing in its place", "molecules": "GeHF₂⁻ + SiH₄O₂ + H₃O⁺ + 2 H₂O", "free_energy_at_25_C_kJ_per_mol": {"ωB97M-V": 27.6, "PBE0-D3(BJ)": 37.7, "r²SCAN-D4": 27.6, "LC-ωPBE-D3(BJ)": 58.7, "ωB97M-V in C-PCM": 28.7}, "energy_without_thermal_terms_by_ωB97M-V_kJ_per_mol": -33.0, "centre": "Ge2", "centre's_charge": 0.62, "centre's_neighbours": [{"atoms": "Ge2–Si4", "group": "SiH₃(O), which leaves", "length_ang": 5.961, "bond_order": 0, "charge": 1.03}, {"atoms": "Ge2–F1", "group": "F", "length_ang": 1.937, "bond_order": 0.5, "charge": -0.59, "hydrogen_bonds_accepted": 1, "angle_from_the_leaving_atom": 95}, {"atoms": "Ge2–F3", "group": "F", "length_ang": 1.922, "bond_order": 0.51, "charge": -0.6, "hydrogen_bonds_accepted": 1, "angle_from_the_leaving_atom": 26}, {"atoms": "Ge2–H10", "group": "H", "length_ang": 1.631, "bond_order": 0.89, "charge": -0.2, "angle_from_the_leaving_atom": 66}]}, {"point": "saddle 3", "what": "Between the two ends of its descents, Ge2–O5 forms, O5–O6 breaks, H15 moves from O8 to O6 and H18 moves from O9 to O8.", "unstable_mode_per_cm": "359i", "that_mode_mostly_changes": ["O5–O6", "Ge2–O5"], "free_energy_at_25_C_kJ_per_mol": {"ωB97M-V": 76.9, "PBE0-D3(BJ)": 71.1, "r²SCAN-D4": 41.9, "LC-ωPBE-D3(BJ)": 109.3, "ωB97M-V in C-PCM": 77.5}, "energy_without_thermal_terms_by_ωB97M-V_kJ_per_mol": 28.1, "centre": "Ge2", "centre's_charge": 0.78, "centre's_neighbours": [{"atoms": "Ge2–Si4", "group": "SiH₃(O), which leaves", "length_ang": 3.018, "bond_order": 0.22, "charge": 0.92}, {"atoms": "Ge2–F1", "group": "F", "length_ang": 1.904, "bond_order": 0.5, "charge": -0.59, "hydrogen_bonds_accepted": 1, "angle_from_the_leaving_atom": 108}, {"atoms": "Ge2–F3", "group": "F", "length_ang": 1.849, "bond_order": 0.57, "charge": -0.64, "hydrogen_bonds_accepted": 0, "angle_from_the_leaving_atom": 116}, {"atoms": "Ge2–O5", "group": "O(O)(Si)", "length_ang": 2.52, "bond_order": 0.19, "charge": -0.55, "hydrogen_bonds_accepted": 0, "angle_from_the_leaving_atom": 35}, {"atoms": "Ge2–H10", "group": "H", "length_ang": 1.6, "bond_order": 0.87, "charge": -0.18, "angle_from_the_leaving_atom": 140}], "other_changing_bonds": [{"atoms": "O5–O6", "length_ang": 1.603, "bond_order": 0.85}, {"atoms": "O8–H18", "length_ang": 1.481, "bond_order": 0.22}, {"atoms": "O9–H18", "length_ang": 1.043, "bond_order": 0.62}]}, {"point": "the products' complex", "molecules": "GeSiH₆O₂F₂ + 3 H₂O", "free_energy_at_25_C_kJ_per_mol": {"ωB97M-V": -436.0, "PBE0-D3(BJ)": -415.8, "r²SCAN-D4": -435.6, "LC-ωPBE-D3(BJ)": -429.9, "ωB97M-V in C-PCM": -438.2}, "energy_without_thermal_terms_by_ωB97M-V_kJ_per_mol": -494.0, "centre": "Ge2", "centre's_charge": 1.56, "centre's_neighbours": [{"atoms": "Ge2–Si4", "group": "SiH₃(O), which leaves", "length_ang": 3.12, "bond_order": 0, "charge": 1.01}, {"atoms": "Ge2–F1", "group": "F", "length_ang": 1.78, "bond_order": 0.6, "charge": -0.59, "hydrogen_bonds_accepted": 0}, {"atoms": "Ge2–F3", "group": "F", "length_ang": 1.849, "bond_order": 0.51, "charge": -0.63, "hydrogen_bonds_accepted": 0}, {"atoms": "Ge2–O5", "group": "O(Si)", "length_ang": 1.797, "bond_order": 0.7, "charge": -0.96, "hydrogen_bonds_accepted": 1}, {"atoms": "Ge2–O6", "group": "OH₂", "length_ang": 2.035, "bond_order": 0.4, "charge": -0.71, "hydrogen_bonds_accepted": 0}, {"atoms": "Ge2–H10", "group": "H", "length_ang": 1.518, "bond_order": 0.88, "charge": -0.09}], "imaginary_modes_counted_as_real_per_cm": ["10i"]}], "barrier": {"at_25_C_kJ_per_mol": {"ωB97M-V": 76.9, "PBE0-D3(BJ)": 71.1, "r²SCAN-D4": 41.9, "LC-ωPBE-D3(BJ)": 109.3, "ωB97M-V in C-PCM": 77.5}, "range_over_the_methods_kJ_per_mol": 67.4, "that_range_as_percent_of_ωB97M-V's_barrier": 88, "by_ωB97M-V_it_runs": "from the separate reactants to saddle 3", "its_parts_by_ωB97M-V_kJ_per_mol": {"energy_in_a_vacuum": 11.7, "the_continuum": 16.4, "zero_point_energy": -1.3, "thermal_enthalpy": -0.4, "minus_T_times_entropy": 50.5}, "the_same_rise_by_the_structures'_B3LYP-D4_kJ_per_mol": 55.2}, "rates": [{"celsius": 25, "barrier_by_ωB97M-V_kJ_per_mol": 76.9, "log10_of_the_rate_per_second_with_1_mol_per_L_of_etchant": {"ωB97M-V": -0.7, "PBE0-D3(BJ)": 0.3, "r²SCAN-D4": 5.5, "LC-ωPBE-D3(BJ)": -6.4, "ωB97M-V in C-PCM": -0.8}, "log10_of_the_dilute_rate_constant_from_the_separate_reactants_by_ωB97M-V_L_per_mol_s": -0.7}, {"celsius": 80, "barrier_by_ωB97M-V_kJ_per_mol": 86.9, "log10_of_the_rate_per_second_with_1_mol_per_L_of_etchant": {"ωB97M-V": 0.0, "PBE0-D3(BJ)": 0.9, "r²SCAN-D4": 5.2, "LC-ωPBE-D3(BJ)": -4.8, "ωB97M-V in C-PCM": -0.1}}], "another_path": {"mechanism": "oxidation in several steps", "points": ["the reactants' complex", "saddle 1", "intermediate 1", "saddle 2", "intermediate 2", {"point": "held point 1", "what": "No lower saddle was found for this part, in which Si4–O7 forms. In its place this is the structure relaxed with Si4–O7 held apart, from which DFT falls to the bonded side when it's let go.", "force_left_on_that_bond_eV_per_ang": 0.04, "free_energy_at_25_C_kJ_per_mol": {"ωB97M-V": 52.3, "PBE0-D3(BJ)": 69.6, "r²SCAN-D4": 60.3, "LC-ωPBE-D3(BJ)": 82.5, "ωB97M-V in C-PCM": 65.8}, "energy_without_thermal_terms_by_ωB97M-V_kJ_per_mol": -3.2, "centre": "Ge2", "centre's_charge": 0.58, "centre's_neighbours": [{"atoms": "Ge2–Si4", "group": "SiH₃(O), which leaves", "length_ang": 4.267, "bond_order": 0, "charge": 0.99}, {"atoms": "Ge2–F1", "group": "F", "length_ang": 1.966, "bond_order": 0.47, "charge": -0.58, "hydrogen_bonds_accepted": 1, "angle_from_the_leaving_atom": 76}, {"atoms": "Ge2–F3", "group": "F", "length_ang": 1.902, "bond_order": 0.54, "charge": -0.61, "hydrogen_bonds_accepted": 1, "angle_from_the_leaving_atom": 60}, {"atoms": "Ge2–H10", "group": "H", "length_ang": 1.619, "bond_order": 0.93, "charge": -0.18, "angle_from_the_leaving_atom": 148}], "other_changing_bonds": [{"atoms": "Si4–O7", "length_ang": 3.369, "bond_order": 0}]}, {"point": "intermediate 3", "what": "an intermediate with the bond broken and nothing in its place", "molecules": "SiH₆O₃ + GeHF₂⁻ + H₃O⁺ + H₂O", "free_energy_at_25_C_kJ_per_mol": {"ωB97M-V": 41.0, "PBE0-D3(BJ)": 55.7, "r²SCAN-D4": 45.6, "LC-ωPBE-D3(BJ)": 70.4, "ωB97M-V in C-PCM": 44.6}, "energy_without_thermal_terms_by_ωB97M-V_kJ_per_mol": -21.0, "centre": "Ge2", "centre's_charge": 0.62, "centre's_neighbours": [{"atoms": "Ge2–Si4", "group": "SiH₃(O)(O), which leaves", "length_ang": 4.446, "bond_order": 0, "charge": 0.97}, {"atoms": "Ge2–F1", "group": "F", "length_ang": 1.92, "bond_order": 0.52, "charge": -0.6, "hydrogen_bonds_accepted": 1, "angle_from_the_leaving_atom": 51}, {"atoms": "Ge2–F3", "group": "F", "length_ang": 1.943, "bond_order": 0.49, "charge": -0.59, "hydrogen_bonds_accepted": 1, "angle_from_the_leaving_atom": 57}, {"atoms": "Ge2–H10", "group": "H", "length_ang": 1.632, "bond_order": 0.89, "charge": -0.2, "angle_from_the_leaving_atom": 61}]}, {"point": "saddle 4", "what": "Between the two ends of its descents, H17 moves from O9 to O6.", "unstable_mode_per_cm": "389i", "that_mode_mostly_changes": ["O9–H17", "O6–H17"], "free_energy_at_25_C_kJ_per_mol": {"ωB97M-V": 38.7, "PBE0-D3(BJ)": 51.4, "r²SCAN-D4": 41.2, "LC-ωPBE-D3(BJ)": 63.2, "ωB97M-V in C-PCM": 37.7}, "energy_without_thermal_terms_by_ωB97M-V_kJ_per_mol": -12.8, "note": "By ωB97M-V, with the thermal terms, it lies under a neighbouring minimum, and so is no barrier from that side.", "centre": "Ge2", "centre's_charge": 0.58, "centre's_neighbours": [{"atoms": "Ge2–Si4", "group": "SiH₃(O)(O), which leaves", "length_ang": 4.75, "bond_order": 0, "charge": 0.98}, {"atoms": "Ge2–F1", "group": "F", "length_ang": 1.937, "bond_order": 0.5, "charge": -0.6, "hydrogen_bonds_accepted": 1, "angle_from_the_leaving_atom": 68}, {"atoms": "Ge2–F3", "group": "F", "length_ang": 1.917, "bond_order": 0.52, "charge": -0.61, "hydrogen_bonds_accepted": 1, "angle_from_the_leaving_atom": 62}, {"atoms": "Ge2–H10", "group": "H", "length_ang": 1.622, "bond_order": 0.92, "charge": -0.19, "angle_from_the_leaving_atom": 39}], "other_changing_bonds": [{"atoms": "Si4–O6", "length_ang": 1.889, "bond_order": 0.42}, {"atoms": "Si4–O7", "length_ang": 1.952, "bond_order": 0.38}, {"atoms": "O6–H17", "length_ang": 1.191, "bond_order": 0.43}, {"atoms": "O9–H17", "length_ang": 1.221, "bond_order": 0.4}]}, {"point": "intermediate 4", "what": "an intermediate with the bond broken and nothing in its place", "molecules": "SiH₇O₃⁺ + GeHF₂⁻ + 2 H₂O", "free_energy_at_25_C_kJ_per_mol": {"ωB97M-V": 38.1, "PBE0-D3(BJ)": 52.5, "r²SCAN-D4": 43.7, "LC-ωPBE-D3(BJ)": 63.1, "ωB97M-V in C-PCM": 36.8}, "energy_without_thermal_terms_by_ωB97M-V_kJ_per_mol": -17.1, "centre": "Ge2", "centre's_charge": 0.58, "centre's_neighbours": [{"atoms": "Ge2–Si4", "group": "SiH₃(O)(O), which leaves", "length_ang": 4.668, "bond_order": 0, "charge": 0.98}, {"atoms": "Ge2–F1", "group": "F", "length_ang": 1.922, "bond_order": 0.51, "charge": -0.61, "hydrogen_bonds_accepted": 1, "angle_from_the_leaving_atom": 69}, {"atoms": "Ge2–F3", "group": "F", "length_ang": 1.923, "bond_order": 0.51, "charge": -0.61, "hydrogen_bonds_accepted": 1, "angle_from_the_leaving_atom": 70}, {"atoms": "Ge2–H10", "group": "H", "length_ang": 1.623, "bond_order": 0.92, "charge": -0.2, "angle_from_the_leaving_atom": 32}]}, {"point": "saddle 5", "what": "Between the two ends of its descents, Si4–O6 breaks and H15 moves from O7 to O8.", "unstable_mode_per_cm": "360i", "that_mode_mostly_changes": ["O8–H15", "O7–H15"], "free_energy_at_25_C_kJ_per_mol": {"ωB97M-V": 37.7, "PBE0-D3(BJ)": 50.5, "r²SCAN-D4": 41.7, "LC-ωPBE-D3(BJ)": 62.1, "ωB97M-V in C-PCM": 38.4}, "energy_without_thermal_terms_by_ωB97M-V_kJ_per_mol": -11.7, "note": "By ωB97M-V, with the thermal terms, it lies under a neighbouring minimum, and so is no barrier from that side.", "centre": "Ge2", "centre's_charge": 0.58, "centre's_neighbours": [{"atoms": "Ge2–Si4", "group": "SiH₃(O)(O), which leaves", "length_ang": 4.551, "bond_order": 0, "charge": 0.98}, {"atoms": "Ge2–F1", "group": "F", "length_ang": 1.933, "bond_order": 0.5, "charge": -0.6, "hydrogen_bonds_accepted": 1, "angle_from_the_leaving_atom": 75}, {"atoms": "Ge2–F3", "group": "F", "length_ang": 1.918, "bond_order": 0.52, "charge": -0.61, "hydrogen_bonds_accepted": 1, "angle_from_the_leaving_atom": 69}, {"atoms": "Ge2–H10", "group": "H", "length_ang": 1.622, "bond_order": 0.92, "charge": -0.19, "angle_from_the_leaving_atom": 29}], "other_changing_bonds": [{"atoms": "Si4–O6", "length_ang": 2.16, "bond_order": 0.26}, {"atoms": "O7–H15", "length_ang": 1.166, "bond_order": 0.45}, {"atoms": "O8–H15", "length_ang": 1.248, "bond_order": 0.38}]}, {"point": "intermediate 5", "what": "an intermediate with the bond broken and nothing in its place", "molecules": "GeHF₂⁻ + SiH₄O + H₂O₂ + H₃O⁺ + H₂O", "free_energy_at_25_C_kJ_per_mol": {"ωB97M-V": 21.3, "PBE0-D3(BJ)": 34.3, "r²SCAN-D4": 23.9, "LC-ωPBE-D3(BJ)": 51.8, "ωB97M-V in C-PCM": 28.6}, "energy_without_thermal_terms_by_ωB97M-V_kJ_per_mol": -44.9, "centre": "Ge2", "centre's_charge": 0.61, "centre's_neighbours": [{"atoms": "Ge2–Si4", "group": "SiH₃(O), which leaves", "length_ang": 4.399, "bond_order": 0, "charge": 1.02}, {"atoms": "Ge2–F1", "group": "F", "length_ang": 1.948, "bond_order": 0.49, "charge": -0.58, "hydrogen_bonds_accepted": 2, "angle_from_the_leaving_atom": 93}, {"atoms": "Ge2–F3", "group": "F", "length_ang": 1.956, "bond_order": 0.48, "charge": -0.58, "hydrogen_bonds_accepted": 2, "angle_from_the_leaving_atom": 60}, {"atoms": "Ge2–H10", "group": "H", "length_ang": 1.619, "bond_order": 0.92, "charge": -0.18, "angle_from_the_leaving_atom": 31}]}, {"point": "saddle 6", "what": "Between the two ends of its descents, Ge2–O6 forms, O5–O6 breaks, H18 moves from O8 to O9 and H20 moves from O9 to O5.", "unstable_mode_per_cm": "496i", "that_mode_mostly_changes": ["O5–O6", "Ge2–O6"], "free_energy_at_25_C_kJ_per_mol": {"ωB97M-V": 91.6, "PBE0-D3(BJ)": 86.8, "r²SCAN-D4": 48.9, "LC-ωPBE-D3(BJ)": 131.1, "ωB97M-V in C-PCM": 95.1}, "energy_without_thermal_terms_by_ωB97M-V_kJ_per_mol": 38.2, "centre": "Ge2", "centre's_charge": 0.69, "centre's_neighbours": [{"atoms": "Ge2–Si4", "group": "SiH₃(O), which leaves", "length_ang": 3.996, "bond_order": 0, "charge": 1.02}, {"atoms": "Ge2–F1", "group": "F", "length_ang": 1.858, "bond_order": 0.57, "charge": -0.64, "hydrogen_bonds_accepted": 0, "angle_from_the_leaving_atom": 161}, {"atoms": "Ge2–F3", "group": "F", "length_ang": 1.927, "bond_order": 0.48, "charge": -0.59, "hydrogen_bonds_accepted": 1, "angle_from_the_leaving_atom": 87}, {"atoms": "Ge2–O6", "group": "OH(O)", "length_ang": 2.483, "bond_order": 0.24, "charge": -0.42, "hydrogen_bonds_accepted": 0, "angle_from_the_leaving_atom": 71}, {"atoms": "Ge2–H10", "group": "H", "length_ang": 1.612, "bond_order": 0.87, "charge": -0.19, "angle_from_the_leaving_atom": 105}], "other_changing_bonds": [{"atoms": "O5–O6", "length_ang": 1.651, "bond_order": 0.81}, {"atoms": "O8–H18", "length_ang": 1.059, "bond_order": 0.59}, {"atoms": "O9–H18", "length_ang": 1.442, "bond_order": 0.24}]}, "the products' complex"], "barrier_at_25_C_kJ_per_mol": {"ωB97M-V": 91.6, "PBE0-D3(BJ)": 86.8, "r²SCAN-D4": 60.3, "LC-ωPBE-D3(BJ)": 131.1, "ωB97M-V in C-PCM": 95.1}}, "other_minima": [{"point": "intermediate 6", "what": "an intermediate with the bond broken and nothing in its place", "molecules": "GeHF₂⁻ + SiH₅O⁺ + H₂O₂ + 2 H₂O", "free_energy_at_25_C_kJ_per_mol": {"ωB97M-V": 37.2, "PBE0-D3(BJ)": 48.0, "r²SCAN-D4": 38.9, "LC-ωPBE-D3(BJ)": 63.7, "ωB97M-V in C-PCM": 39.3}, "energy_without_thermal_terms_by_ωB97M-V_kJ_per_mol": -14.8, "centre": "Ge2", "centre's_charge": 0.61, "centre's_neighbours": [{"atoms": "Ge2–Si4", "group": "SiH₃(O), which leaves", "length_ang": 4.383, "bond_order": 0, "charge": 1.02}, {"atoms": "Ge2–F1", "group": "F", "length_ang": 1.939, "bond_order": 0.49, "charge": -0.58, "hydrogen_bonds_accepted": 2, "angle_from_the_leaving_atom": 77}, {"atoms": "Ge2–F3", "group": "F", "length_ang": 1.96, "bond_order": 0.47, "charge": -0.57, "hydrogen_bonds_accepted": 1, "angle_from_the_leaving_atom": 54}, {"atoms": "Ge2–H10", "group": "H", "length_ang": 1.62, "bond_order": 0.92, "charge": -0.18, "angle_from_the_leaving_atom": 39}]}], "rival_saddles": [{"between_the_same_states_as": "saddle 3", "point": "saddle 7", "what": "Between the two ends of its descents, Ge2–O6 forms, O5–O6 breaks and H15 moves from O7 to O5.", "unstable_mode_per_cm": "460i", "that_mode_mostly_changes": ["O5–O6", "Ge2–O6"], "free_energy_at_25_C_kJ_per_mol": {"ωB97M-V": 85.4, "PBE0-D3(BJ)": 80.2, "r²SCAN-D4": 41.4, "LC-ωPBE-D3(BJ)": 126.2, "ωB97M-V in C-PCM": 83.7}, "energy_without_thermal_terms_by_ωB97M-V_kJ_per_mol": 26.8, "centre": "Ge2", "centre's_charge": 0.76, "centre's_neighbours": [{"atoms": "Ge2–Si4", "group": "SiH₃(O), which leaves", "length_ang": 3.14, "bond_order": 0.16, "charge": 0.94}, {"atoms": "Ge2–F1", "group": "F", "length_ang": 1.901, "bond_order": 0.51, "charge": -0.59, "hydrogen_bonds_accepted": 1, "angle_from_the_leaving_atom": 106}, {"atoms": "Ge2–F3", "group": "F", "length_ang": 1.879, "bond_order": 0.54, "charge": -0.6, "hydrogen_bonds_accepted": 1, "angle_from_the_leaving_atom": 113}, {"atoms": "Ge2–O6", "group": "O(O)(Si)", "length_ang": 2.439, "bond_order": 0.23, "charge": -0.56, "hydrogen_bonds_accepted": 0, "angle_from_the_leaving_atom": 33}, {"atoms": "Ge2–H10", "group": "H", "length_ang": 1.604, "bond_order": 0.87, "charge": -0.17, "angle_from_the_leaving_atom": 147}], "other_changing_bonds": [{"atoms": "O5–O6", "length_ang": 1.627, "bond_order": 0.83}, {"atoms": "O5–H15", "length_ang": 1.583, "bond_order": 0.16}, {"atoms": "O7–H15", "length_ang": 1.024, "bond_order": 0.67}]}], "ways_into_side_wells": [{"from": "intermediate 3", "to": "intermediate 6", "point": "held point 2", "what": "No lower saddle was found for this part, in which Si4–O6 breaks and H17 moves from O9 to O6. In its place this is the structure relaxed with Si4–O6 held apart, from which DFT falls to the bonded side when it's let go.", "force_left_on_that_bond_eV_per_ang": 0.08, "free_energy_at_25_C_kJ_per_mol": {"ωB97M-V": 70.5, "PBE0-D3(BJ)": 91.3, "r²SCAN-D4": 83.2, "LC-ωPBE-D3(BJ)": 101.1, "ωB97M-V in C-PCM": 74.3}, "energy_without_thermal_terms_by_ωB97M-V_kJ_per_mol": 22.3, "centre": "Ge2", "centre's_charge": 0.61, "centre's_neighbours": [{"atoms": "Ge2–Si4", "group": "SiH₃(O), which leaves", "length_ang": 4.413, "bond_order": 0, "charge": 1.01}, {"atoms": "Ge2–F1", "group": "F", "length_ang": 1.895, "bond_order": 0.55, "charge": -0.6, "hydrogen_bonds_accepted": 1, "angle_from_the_leaving_atom": 37}, {"atoms": "Ge2–F3", "group": "F", "length_ang": 2.029, "bond_order": 0.4, "charge": -0.53, "hydrogen_bonds_accepted": 1, "angle_from_the_leaving_atom": 53}, {"atoms": "Ge2–H10", "group": "H", "length_ang": 1.617, "bond_order": 0.94, "charge": -0.18, "angle_from_the_leaving_atom": 79}], "other_changing_bonds": [{"atoms": "Si4–O6", "length_ang": 3.367, "bond_order": 0}]}], "net_reaction": {"about": "That bond's reaction with the neutral reagent, between separate molecules in the continuum with no explicit water, each at 1 mol/L but for water, which is pure. The path's own products may differ from these, as by taking up water. Against eight measured equilibria, ωB97M-V's net reactions are 28 kJ/mol (109%) too favourable for the four in which HF replaces a borate's OH, and 6 (47%) off on average for the rest.", "smiles": "OO + [F][GeH]([F])[SiH3] >> O + [F][GeH]([F])[O][SiH3]", "free_energy_at_25_C_kJ_per_mol": {"ωB97M-V": -441.2, "PBE0-D3(BJ)": -421.7, "r²SCAN-D4": -434.5, "LC-ωPBE-D3(BJ)": -436.9, "CCSD(T)": -451.6, "ωB97M-V in C-PCM": -439.5}, "energy_without_thermal_terms_by_ωB97M-V_kJ_per_mol": -457.5}, "other_saddles_or_held_points": {"about": "These are the structures' own B3LYP-D4 energies, with no thermal terms, above the reactants' complex. None is on the paths above.", "list": [{"between": ["intermediate 5", "an intermediate with the bond whole"], "is_a_saddle": true, "energy_kJ_per_mol": 32.8, "changing_bonds_ang": ["Ge–Si 2.84", "Si–O 1.79", "O–H 1.23", "O–H 1.19"]}, {"between": ["the products' complex", "intermediate 2"], "is_a_saddle": true, "energy_kJ_per_mol": 48.9, "changing_bonds_ang": ["Ge–O 2.53", "O–O 1.62", "O–H 1.05", "O–H 1.48"]}, {"between": ["the products' complex", "an adduct"], "is_a_saddle": true, "energy_kJ_per_mol": 80.8, "changing_bonds_ang": ["Ge–Si 2.45", "Si–O 2.10", "O–O 1.52", "O–H 1.53", "O–H 1.03"]}]}, "starts_in_the_search": 14716, "series": ["Ge–SiH₃, with H or F on the centre, in which what changes is the number of F groups on the centre", "GeHF₂–SiH₃ with each etchant"], "structures_ang": {"the separate cluster": ["F -2.261 0.226 0.529", "Ge -0.647 0.895 0.132", "F -0.197 1.539 1.743", "Si 0.812 -0.946 -0.356", "H -0.934 2.135 -0.721", "H 2.183 -0.404 -0.483", "H 0.347 -1.556 -1.623", "H 0.698 -1.888 0.780"], "the reactants' complex": ["F 1.605 2.668 1.802", "Ge 1.217 1.056 1.057", "F 0.261 1.749 -0.314", "Si 3.301 0.211 0.244", "O 0.602 -1.178 -0.025", "O -0.171 -2.056 0.810", "O -2.230 0.879 -1.021", "O -2.398 -0.631 1.275", "O -0.810 -1.118 -2.267", "H 0.219 0.505 2.073", "H 3.615 -1.023 0.997", "H 3.133 -0.063 -1.201", "H 4.345 1.240 0.464", "H 0.109 -1.186 -0.903", "H -0.981 -1.510 1.032", "H -1.420 1.388 -0.813", "H -2.877 1.520 -1.353", "H -2.289 -0.031 2.030", "H -2.447 -0.040 0.487", "H -1.317 -1.934 -2.400", "H -1.469 -0.446 -1.973"], "saddle 1": ["F -4.058 -0.657 -0.458", "Ge -2.939 0.779 -0.246", "F -2.796 0.619 1.601", "Si -0.612 0.299 -1.258", "O 1.182 0.000 -1.888", "O 1.248 -1.160 -2.742", "O 2.840 -0.432 -0.186", "O 1.479 -1.218 1.870", "O -0.294 0.661 2.712", "H -4.020 1.913 -0.268", "H -1.107 0.514 -2.632", "H -0.037 1.415 -0.473", "H -0.706 -1.059 -0.679", "H 2.023 -0.191 -1.049", "H 1.527 -0.768 -3.590", "H 3.314 0.384 0.048", "H 0.973 -2.009 1.627", "H 2.325 -0.727 0.646", "H 0.800 -0.547 2.147", "H 0.047 1.544 2.503", "H -1.192 0.640 2.316"], "intermediate 1": ["F -4.086 -0.693 -0.392", "Ge -2.985 0.789 -0.247", "F -2.739 0.593 1.610", "Si -0.525 0.306 -1.354", "O 1.172 0.034 -1.901", "O 1.235 -1.137 -2.754", "O 2.857 -0.463 -0.058", "O 1.469 -1.218 1.825", "O -0.224 0.680 2.594", "H -4.153 1.853 -0.123", "H -1.150 0.522 -2.674", "H -0.088 1.464 -0.543", "H -0.748 -1.005 -0.708", "H 2.210 -0.221 -0.826", "H 1.445 -0.743 -3.620", "H 3.334 0.347 0.197", "H 0.952 -1.991 1.546", "H 2.245 -0.789 0.790", "H 0.799 -0.517 2.085", "H 0.117 1.548 2.327", "H -1.137 0.643 2.226"], "saddle 2": ["F -4.089 -0.699 -0.390", "Ge -2.987 0.785 -0.230", "F -2.712 0.545 1.624", "Si -0.507 0.312 -1.368", "O 1.177 0.046 -1.919", "O 1.238 -1.136 -2.757", "O 2.859 -0.469 -0.019", "O 1.441 -1.209 1.800", "O -0.193 0.692 2.560", "H -4.163 1.836 -0.053", "H -1.162 0.514 -2.676", "H -0.092 1.482 -0.566", "H -0.736 -0.988 -0.702", "H 2.246 -0.220 -0.793", "H 1.438 -0.753 -3.631", "H 3.337 0.337 0.243", "H 0.911 -1.961 1.488", "H 2.181 -0.813 0.861", "H 0.785 -0.485 2.064", "H 0.139 1.551 2.255", "H -1.112 0.635 2.209"], "intermediate 2": ["F -2.922 0.234 -1.433", "Ge -1.751 1.086 -2.720", "F -0.283 -0.042 -2.202", "Si 3.295 -0.140 0.208", "O 1.018 -1.172 -0.295", "O 1.612 -0.067 0.433", "O -2.278 0.152 1.014", "O -0.371 1.832 0.856", "O -0.972 -2.005 1.425", "H -1.316 2.224 -1.636", "H 3.609 0.019 -1.228", "H 3.762 1.004 1.018", "H 3.800 -1.432 0.718", "H 0.509 -0.702 -1.022", "H 0.404 1.240 0.721", "H -1.820 -0.755 1.192", "H -2.592 0.143 0.052", "H -1.516 0.857 1.027", "H -0.571 2.177 -0.039", "H -1.402 -2.811 1.098", "H -0.215 -1.841 0.813"], "saddle 3": ["F 1.309 -0.990 1.803", "Ge 2.304 0.472 1.099", "F 2.282 1.401 2.698", "Si 0.727 1.676 -1.174", "O 0.134 1.568 0.433", "O -1.350 2.173 0.459", "O 0.184 -2.511 -1.803", "O -2.562 -0.237 0.320", "O -0.701 -1.927 0.546", "H 3.714 -0.236 1.367", "H 1.026 0.371 -1.806", "H 1.868 2.606 -1.335", "H -0.425 2.253 -1.914", "H -1.325 2.511 1.372", "H -2.194 0.682 0.419", "H 0.495 -1.707 -2.251", "H -0.502 -2.875 -2.387", "H -1.462 -1.217 0.474", "H -3.227 -0.333 1.019", "H -0.369 -2.147 -0.395", "H 0.073 -1.532 1.056"], "the products' complex": ["F -1.707 0.571 -2.326", "Ge -1.573 0.729 -0.557", "F -1.973 2.529 -0.704", "Si 0.986 2.488 -0.254", "O 0.120 1.080 -0.067", "O -1.111 -1.252 -0.625", "O -0.972 -2.260 1.808", "O 1.101 -0.526 2.018", "O 1.277 -1.709 -1.700", "H -2.708 0.401 0.397", "H 0.518 3.543 0.675", "H 0.907 2.977 -1.650", "H 2.388 2.138 0.072", "H -0.667 -3.180 1.839", "H -0.224 -1.446 -1.051", "H -1.098 -1.691 0.282", "H -0.180 -1.710 2.039", "H 1.114 0.054 2.794", "H 0.771 0.040 1.284", "H 1.785 -0.886 -1.623", "H 1.248 -1.893 -2.653"], "held point 1": ["F -1.805 -1.750 -0.578", "Ge -1.972 -0.986 1.226", "F -0.502 -2.024 1.844", "Si 1.998 0.045 0.049", "O 1.299 2.045 -1.395", "O 1.399 0.596 -1.456", "O 1.971 -1.687 2.938", "O -1.459 2.123 -1.007", "O -1.055 -0.094 -2.254", "H -3.020 -2.154 1.623", "H 3.369 0.561 0.243", "H 1.965 -1.415 -0.156", "H 1.086 0.529 1.101", "H 0.330 2.183 -1.235", "H 1.932 -0.891 3.488", "H 1.068 -1.772 2.562", "H -0.067 -0.010 -2.131", "H -1.753 1.889 -0.108", "H -2.027 2.855 -1.298", "H -1.368 -0.826 -1.595", "H -1.390 0.783 -1.861"], "intermediate 3": ["F -1.181 -1.853 2.046", "Ge -2.682 -1.189 1.051", "F -1.769 -1.415 -0.649", "Si 1.647 -0.357 0.466", "O 2.511 -0.341 -2.068", "O 1.676 0.414 -1.156", "O 1.327 -1.217 2.364", "O -1.811 2.335 -0.624", "O -0.758 0.463 -2.004", "H -2.147 0.348 1.183", "H 3.049 -0.155 0.877", "H 1.272 -1.709 0.015", "H 0.635 0.635 0.880", "H 3.220 0.298 -2.265", "H 1.459 -0.631 3.128", "H 0.367 -1.481 2.380", "H 0.237 0.464 -1.752", "H -2.038 1.785 0.155", "H -2.662 2.661 -0.961", "H -1.172 -0.333 -1.528", "H -1.179 1.280 -1.537"], "saddle 4": ["F -2.148 -2.070 -0.639", "Ge -1.516 -2.739 1.065", "F -1.940 -1.081 1.927", "Si 0.842 1.167 -0.255", "O 2.103 0.118 -2.480", "O 0.785 0.432 -1.995", "O 0.835 1.939 1.537", "O -0.232 0.399 3.295", "O -0.539 -1.511 -2.532", "H -0.010 -2.235 0.735", "H -0.634 1.104 -0.285", "H 1.544 2.370 -0.735", "H 1.619 0.043 0.292", "H 2.185 0.719 -3.244", "H 0.475 2.839 1.625", "H 0.399 1.367 2.270", "H 0.118 -0.520 -2.251", "H -0.736 0.875 3.974", "H -0.893 -0.161 2.816", "H -1.188 -1.722 -1.791", "H -1.068 -1.334 -3.328"], "intermediate 4": ["F -2.786 -0.432 1.418", "Ge -2.298 -2.167 0.751", "F -2.368 -1.539 -1.065", "Si 1.121 0.916 -0.019", "O 2.520 -0.096 -2.303", "O 1.207 0.342 -1.926", "O 0.862 1.573 1.718", "O -1.191 0.904 3.011", "O -0.293 -1.510 -2.650", "H -0.718 -1.808 0.857", "H 2.045 2.007 -0.367", "H 1.718 -0.364 0.396", "H -0.324 1.018 -0.282", "H 2.731 0.514 -3.035", "H 1.620 1.624 2.326", "H 0.013 1.295 2.265", "H 0.150 -2.368 -2.553", "H -1.678 1.687 3.312", "H -1.816 0.411 2.417", "H -1.084 -1.546 -2.047", "H 0.570 -0.458 -2.224"], "saddle 5": ["F -2.540 -0.985 1.746", "Ge -1.922 -2.410 0.596", "F -2.267 -1.356 -0.969", "Si 1.139 0.927 0.136", "O 2.332 0.521 -2.649", "O 1.081 0.817 -2.021", "O 1.008 1.032 1.914", "O -0.984 0.477 3.157", "O -0.537 -0.938 -2.912", "H -0.397 -1.865 0.687", "H 1.937 2.142 -0.102", "H 1.877 -0.346 0.020", "H -0.315 0.975 -0.086", "H 2.645 -0.278 -2.179", "H 0.045 0.766 2.514", "H 1.800 0.932 2.469", "H 0.419 0.120 -2.405", "H -1.471 1.288 3.380", "H -1.603 -0.085 2.600", "H -1.214 -1.103 -2.207", "H -1.034 -0.630 -3.687"], "intermediate 5": ["F 1.354 1.897 -0.008", "Ge -0.406 2.713 0.172", "F -1.179 1.404 -1.060", "Si -2.212 -0.994 1.702", "O 1.712 1.048 -2.534", "O 0.609 0.124 -2.594", "O 0.724 -1.647 -0.670", "O 2.086 -0.428 1.072", "O -1.633 -0.911 0.138", "H -0.751 1.746 1.423", "H -1.117 -0.802 2.681", "H -3.261 0.032 1.905", "H -2.777 -2.354 1.855", "H -1.553 -0.020 -0.289", "H -0.156 0.640 -2.232", "H 0.776 -1.032 -1.475", "H 1.344 -1.215 0.050", "H 1.717 1.337 -1.586", "H 3.048 -0.534 0.997", "H -0.218 -1.499 -0.323", "H 1.894 0.494 0.777"], "saddle 6": ["F -3.381 -1.559 -0.267", "Ge -1.778 -1.632 0.669", "F -2.020 0.122 1.429", "Si 2.101 -1.286 1.569", "O 0.009 0.077 -2.614", "O -0.576 -0.784 -1.332", "O 1.681 -0.166 0.383", "O -0.166 1.724 0.782", "O -0.708 2.417 -1.557", "H -2.435 -2.350 1.954", "H 2.288 -2.621 0.958", "H 0.957 -1.287 2.503", "H 3.346 -0.850 2.240", "H -0.588 -0.283 -3.293", "H 0.229 -0.679 -0.775", "H -0.942 1.141 1.072", "H 2.366 0.119 -0.246", "H -0.391 2.071 -0.193", "H 0.603 1.093 0.677", "H -0.450 1.599 -2.069", "H -0.145 3.134 -1.889"], "intermediate 6": ["F 0.062 -1.822 -1.108", "Ge 1.102 -1.313 -2.664", "F 2.490 -0.591 -1.484", "Si 0.823 2.406 -0.360", "O 0.647 -0.514 1.919", "O 0.820 -1.861 1.454", "O 1.557 0.953 0.170", "O -1.888 -0.179 2.015", "O -2.296 -0.559 -0.621", "H 0.377 0.136 -2.689", "H 0.959 3.352 0.764", "H -0.595 2.140 -0.671", "H 1.596 2.816 -1.546", "H 1.143 0.338 0.969", "H 0.562 -1.819 0.495", "H -0.373 -0.396 2.007", "H 1.995 0.315 -0.521", "H -2.343 -0.863 2.530", "H -3.020 -1.158 -0.860", "H -2.143 -0.341 1.066", "H -1.475 -1.040 -0.864"], "held point 2": ["F -1.248 -1.684 0.217", "Ge -2.185 -2.624 1.571", "F -1.061 -1.634 2.941", "Si 1.497 -0.321 0.785", "O 0.981 2.078 -2.834", "O 1.313 0.738 -2.406", "O 1.145 -1.111 2.288", "O -0.888 2.654 -0.901", "O -1.252 0.017 -1.911", "H -1.085 -3.809 1.563", "H 2.816 0.304 1.005", "H 1.545 -1.339 -0.275", "H 0.409 0.655 0.668", "H 0.400 2.409 -2.102", "H 1.807 -1.668 2.738", "H 0.107 -1.375 2.618", "H 0.415 0.311 -2.315", "H -0.608 2.680 0.028", "H -1.455 3.433 -1.018", "H -1.300 -0.612 -1.160", "H -1.353 0.901 -1.502"], "saddle 7": ["F 1.917 -0.393 1.951", "Ge 0.987 -1.903 1.267", "F -0.654 -1.348 1.995", "Si 1.081 -1.614 -1.858", "O 0.518 1.004 -1.379", "O 0.675 -0.450 -0.666", "O 0.929 1.819 1.037", "O -1.436 1.217 1.638", "O -2.206 1.130 -1.042", "H 1.369 -2.801 2.541", "H 0.141 -2.757 -1.873", "H 0.956 -0.898 -3.149", "H 2.475 -2.093 -1.717", "H -0.474 1.058 -1.371", "H 0.867 1.631 0.032", "H 1.422 1.029 1.413", "H -0.066 1.660 1.351", "H -1.842 1.212 0.740", "H -1.267 0.267 1.833", "H -2.709 0.346 -1.314", "H -2.682 1.883 -1.428"]}, "run_times": ["search by a learned potential (OrbMol-v2) plus a model of solvation, 3 runs (13 to 21 atoms): 121 to 1,032 s each on 16 vCPUs (AMD EPYC, Intel Xeon).", "convergence of saddles, with the descents to their ends, by B3LYP-D4 in C-PCM water, in PySCF, 23 runs (21 atoms): 67 to 1,460 s each on 8 vCPUs (AMD EPYC, Intel Xeon).", "relaxation of the lowest candidates by B3LYP-D4 in C-PCM water, in PySCF, 8 runs (21 atoms): 275 to 555 s each on 8 vCPUs (AMD EPYC, Intel Xeon).", "search by a learned potential (OrbMol-v2) plus a model of solvation, 2 runs (21 atoms): 254 to 293 s each on 32 vCPUs (AMD EPYC).", "vibrations by B3LYP-D4 in C-PCM water, in PySCF, 18 runs (21 atoms): 390 to 747 s each on 16 vCPUs (AMD EPYC, Intel Xeon).", "def2-TZVPD single points in PySCF, in four functionals in SMD water, and in ωB97M-V also in C-PCM and a vacuum, 25 runs (3 to 21 atoms): 18 to 864 s each on 4 vCPUs (AMD EPYC, Intel Xeon).", "search by a learned potential (OrbMol-v2) plus a model of solvation, 4 runs (3 to 9 atoms): 10 to 173 s each on 4 vCPUs (AMD EPYC, Intel Xeon).", "relaxation of the lowest candidates by B3LYP-D4 in C-PCM water, in PySCF, 6 runs (3 to 13 atoms): 17 to 306 s each on 4 vCPUs (AMD EPYC).", "vibrations by B3LYP-D4 in C-PCM water, in PySCF, 5 runs (3 to 13 atoms): 7 to 184 s each on 4 vCPUs (AMD EPYC, Intel Xeon)."]}